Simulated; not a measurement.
{"formula": "Ba2Ge", "space_group": "Pnma", "property": "point defect", "of": {"defect": "B on Ge's site"}, "method": {"name": "r²SCAN supercell at one k-point, searched from several starting structures in PBEsol, corrected for its size, and set against HSE06's band edges", "program": "VASP 6.6.1, with our DFT code for the band edges and the permittivity, and pydefect 0.10.1 for the correction", "known_error": "Twenty-four acceptors' levels were 0.26 eV from measured ones on average, and mostly too deep; formation energies were 0.5 eV off for Schottky and Frenkel pairs, nearly all in halides, and a like calculation of neutral oxygen vacancies was 0.8 eV off."}, "notes": ["Charges from +3 to −1 were calculated, in a supercell of 48 atoms whose images lie 13.2 Å apart. There, at one mean-value k-point, away from Γ, VASP relaxed 18 defect structures with PBEsol, and then, with r²SCAN, the best at each charge that the defect held. A relaxation stops, often at its first step in the second functional, once it is predicted to gain under 4 meV more in the first or 8 meV in the second, and that gain is counted. One that runs out of steps may have up to 50 meV left. The size correction (after Kumagai and Oba) uses a static permittivity of 25 to 38 by axis, from our DFT code's perturbation theory with r²SCAN. That functional gives this crystal a direct gap of only 0.19 eV, so the permittivity is a rough one, from a coarse k-mesh that avoids the points of high symmetry."], "caution": "Some of these results are doubtful; see the notes after them.", "structure": {"cell": {"a": 8.485, "b": 5.443, "c": 10.143}, "sites": [["Ba", "4c", 0.0173, 0.25, 0.1716], ["Ba", "4c", 0.1466, 0.25, 0.5846], ["Ge", "4c", 0.2491, 0.25, 0.9017]], "relaxed_in": "r²SCAN", "starting_structure": "a measured one from the Crystallography Open Database"}, "values": {"host_band_gap_eV": 0.31, "stable_charges": [2, 1], "further_charges_may_be_stable": true, "transition_levels": [{"charges": "+2/+1", "above_valence_band_eV": null, "below_conduction_band_eV": null}], "formation_energy_with_fermi_level_at_valence_band_top_eV": {"+3": 1.91, "+2": 1.81, "+1": null}, "formation_energy_with_fermi_level_in_mid_gap_eV": 2.13, "growth_for_these_energies": {"favours_the_defect": "most", "chemical_potentials_from_elements_at_0_K_eV": {"B": -0.59, "Ge": -1.92}, "in_equilibrium_with": ["elemental Ba", "solid BaB₆ from the Materials Project"]}, "unpaired_electrons": {"+2": 1}}, "ground_state": {"method": "r²SCAN", "program": "our DFT code", "energy_above_hull_meV_per_atom": 0, "magnetic_order": "none"}, "notes_on_the_results": {"notes": ["Aligned by the mean electrostatic potential, HSE06's valence-band top lies 0.15 eV below r²SCAN's, and its conduction-band bottom 0.01 eV above r²SCAN's, whose gap is 0.15 eV with the supercell's settings. Unless it is said below, a deep level stays put while those edges move, so its depth changes by that edge's shift.", "The level (+2/+1) isn't given: a further electron may well be held like the one before it, but this method can't show how deeply. It isn't known whether the defect can turn negative.", "At a charge of +2, with one unpaired electron, it has 1 Ge at 1.99 Å and 2 Ba at 3.17 Å, where Ge had 7 Ba at 3.33 to 3.61 Å (of which 5 Ba are now 5.69 to 6.09 Å away), and lies 3.8 Å off the site.", "Not every starting structure settled in the search for a distortion that traps an electron at a charge of +3, so a lower state at a charge of +2 may have been missed.", "These further numbers aren't settled. By r²SCAN's own states, at +3, +2, +1, 0 and −1, (+2/+1) lies 0.02 eV inside the conduction band, and (+1/0) lies 0.13 eV inside the conduction band. A carrier in a wide orbital is counted from its band edge there, and moves with it from r²SCAN to HSE06. The energy of so spread an electron depends on the cell. At its one k-point, the perfect crystal's lowest empty level lies 0.35 eV above the conduction-band bottom.", "Whether a charge more negative than +1 is stable isn't known, since that turns on an energy that this method can't give.", "These numbers aren't settled, and are only for information. With the Fermi level at the valence-band top, the formation energy came out at 2.11 eV or less at a charge of +1, 2.42 eV or less at 0 and 3.24 eV at −1. A bound isn't a run's energy, but that of the next charge with a weakly bound carrier added.", "At a charge of +2 it has moved so far that it is really an interstitial beside a vacancy. Only the nearest neighbours are listed, so longer bonds may be left out.", "The remaining notes are on the crystal's structure and ground state.", "In r²SCAN, a gap as narrow as this crystal's is often half the real one, or less."]}, "run_times": {"this_property": ["Our DFT code, r²SCAN single point, 2 runs (12 atoms): 12 s (24 k-points) and 19 s (90 k-points) on 4 vCPUs (AMD EPYC).", "Our DFT code, HSE06 single point with band energies, 2 runs (12 atoms, 32 k-points): 1.9 min (bands at 2 k-points) and 2.0 min (bands at 4 k-points) on 32 vCPUs (AMD EPYC).", "Our DFT code, r²SCAN single point with band energies (12 atoms, 54 k-points, bands at 4 k-points): 17 s on 4 vCPUs (AMD EPYC).", "Our DFT code, r²SCAN DFPT permittivity and Born charges with their ground state (12 atoms, 24 k-points): 3.1 min on 16 vCPUs (AMD EPYC).", "Our DFT code, r²SCAN DFPT Γ-point phonons with their ground state (12 atoms, 24 k-points): 9.8 min on 16 vCPUs (AMD EPYC).", "pydefect, finite-size charge corrections, 22 runs: 1 to 3 s each on 4 vCPUs (AMD EPYC), summing to 46 s.", "Its runs, timed or not, include those on the perfect crystal, and any on an element, but not those behind its hull of competing phases."]}}